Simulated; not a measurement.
{"formula": "V2Ni6Rh", "space_group": "C2/m", "property": "electric field gradients and quadrupole couplings", "method": {"name": "r²SCAN", "program": "our DFT code", "known_error": "In our tests on 74 crystals, 83 quadrupole couplings of various elements lay typically 10% from the measured ones, and within 25% four times in five, though small ones can be far off."}, "notes": ["The gradients are for atoms at rest. Vzz is the tensor's principal value of largest size. A coupling is the size of eQVzz/h, for the isotope's tabulated quadrupole moment Q (Stone, IAEA, INDC(NDS)-0833, 2021). A site's number counts its element's sites in the structure's order."], "caution": "Some of these results are doubtful; see the notes after them.", "values": {"sites": {"V": {"Vzz_1e21_V_per_m2": 0.51, "asymmetry": 0.34, "Vzz_axis": "at 48° to its shortest bond (to Ni)", "isotope": "51V", "quadrupole_coupling_size_MHz": 0.639, "highest_NQR_line_MHz": 0.135}, "Ni1": {"Vzz_1e21_V_per_m2": 1.68, "asymmetry": 0.75, "isotope": "61Ni", "quadrupole_coupling_size_MHz": 6.58, "highest_NQR_line_MHz": 3.59}, "Ni2": {"Vzz_1e21_V_per_m2": 0.78, "asymmetry": 0.05, "isotope": "61Ni", "quadrupole_coupling_size_MHz": 3.06, "highest_NQR_line_MHz": 1.53}, "Ni3": {"Vzz_1e21_V_per_m2": -2.0, "asymmetry": 0.86, "isotope": "61Ni", "quadrupole_coupling_size_MHz": 7.85, "highest_NQR_line_MHz": 4.38}, "Rh": {"Vzz_1e21_V_per_m2": -11.1, "asymmetry": 0.01}}}, "structure": {"cell": {"a": 8.088, "b": 3.51, "c": 7.574, "beta": 109.89}, "sites": [["V", "4i", 0.3266, 0, 0.7685], ["Ni", "4i", 0.0002, 0, 0.3368], ["Ni", "4i", 0.3324, 0, 0.1145], ["Ni", "4i", 0.334, 0, 0.4466], ["Rh", "2a", 0, 0, 0]], "relaxed_in": "r²SCAN", "starting_structure": "a calculated one from the Alexandria database"}, "ground_state": {"method": "r²SCAN", "program": "our DFT code", "energy_above_hull_meV_per_atom": 34, "magnetic_order": "none"}, "notes_on_the_results": {"notes": ["By Löwdin's projections, V's d orbitals hold 3.94 electrons, and dxy + dx²−y² − (dxz + dyz)/2 − dz² is +0.03, with z along the axis of Vzz. These counts move charge from anions to cations, so they compare only between sites with like neighbours, and to about 0.03 electron. A positive imbalance makes Vzz more positive, but uneven p orbitals, which aren't counted, often outweigh it.", "The gradient at Ni1, Ni2 and Ni3 is less sure than the known error says. In our repeats of gradients over 0.3 × 10²¹ V/m² that passed our other checks, our DFT code's and VASP's sizes differed by over a quarter at 17 of 48 sites of Ni and 12 of 44 of Ir, against 4% of all others.", "At Ni1, Ni2, Ni3 and Rh, a coarser mesh of k-points may change the gradient by up to a quarter, or by 0.04 × 10²¹ V/m² where it is small.", "Where the asymmetry is near 1, Vzz's sign and axis say little."]}, "run_times": {"this_property": ["Our DFT code, r²SCAN single point with electric field gradients, 2 runs (9 atoms): 52 s (1,944 k-points) and 73 s (4,200 k-points) on 16 vCPUs (AMD EPYC).", "Our DFT code, r²SCAN single point (9 atoms, 980 k-points): 24 s on 16 vCPUs (AMD EPYC).", "Together these used 40 vCPU-minutes."]}}